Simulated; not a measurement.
{"formula": "Ca4Sn5Ge2", "space_group": "P2/m", "property": "Bader charges", "method": {"name": "r²SCAN, with Bader's analysis of the density", "program": "our DFT code", "known_error": "In our tests on over 100 crystals, our DFT code's and VASP's mean charges of an element differed by 0.01 e in the median, and by about 0.3 e at most, in perchlorates, where our DFT code's match a calculation with all the electrons."}, "notes": ["Sites are numbered by element in the order of the structure's list, and are given only where an element's atoms differ by 0.05 e or more.", "A Bader charge is not an oxidation state: in a salt it's usually smaller, and in an alloy it also counts how the atoms share the space.", "Our own script averages the atoms' charges, and gives any maximum of the density on a bond between two like atoms of a non-metal or metalloid to those atoms.", "Electrons between the atoms, as in an electride, count as an atom's unless the density has a maximum there.", "The values leave out spin–orbit coupling."], "caution": "The crystal's structure or ground state is in some doubt; see the notes after the results.", "values": {"mean_charges_e": {"Ca": 1.37, "Sn": -0.68, "Ge": -1.03}, "charges_of_unlike_sites_e": {"Sn1": -0.64, "Sn2": -0.65, "Sn3": -0.74}, "mean_basin_volumes_Å3": {"Ca": 15.3, "Sn": 35.9, "Ge": 29.4}}, "structure": {"cell": {"a": 7.531, "b": 4.513, "c": 8.836, "beta": 94.36}, "sites": [["Ca", "2m", 0.2672, 0, 0.59], ["Ca", "2m", 0.287, 0, 0.1368], ["Sn", "1b", 0, 0.5, 0], ["Sn", "2n", 0.0478, 0.5, 0.3398], ["Sn", "2n", 0.3627, 0.5, 0.8662], ["Ge", "2n", 0.416, 0.5, 0.3716]], "relaxed_in": "r²SCAN", "starting_structure": "a calculated one from the Alexandria database"}, "ground_state": {"method": "r²SCAN", "program": "our DFT code", "energy_above_hull_meV_per_atom": 72, "magnetic_order": "none"}, "notes_on_the_results": {"notes": ["The remaining notes are on the crystal's structure and ground state.", "The crystal's relaxation moved far from the starting structure."]}, "run_times": {"this_property": ["Our DFT code, r²SCAN single point with Bader charges (11 atoms, 320 k-points): 19 s on 16 vCPUs (AMD EPYC)."]}}